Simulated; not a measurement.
{"formula": "Pa2ClF8", "space_group": "C2/m", "property": "magnetic ground state among collinear orders", "method": {"name": "r²SCAN", "program": "dft", "known_error": "On compounds of Ce, Yb and the actinides in our tests, it told rightly whether a magnet has a net moment or is an antiferromagnet in 29 of 41, and gave moments to 30 of 43 that have no magnetic order. Its competing phases and elements may have used any of our builds. Put on one zero, their energies agreed within 0.13 meV per atom in nine of ten, but about one magnetic run in fifty ended in another state."}, "notes": ["The moments are spins alone, and a site's is that within a sphere whose radius is about 0.4 of its atom's shortest bond.", "The values with spin–orbit coupling rest on a further run, with no atom moved and the spins started along c. All the others leave it out.", "The polarisation is averaged over about 0.1 eV.", "Few compounds of Pa have been made, so a missing competing phase is likelier than usual.", "A partly filled 5f shell has several states in r²SCAN, and a calculation can end in one that is up to 0.1 eV per atom above the lowest, with another gap and another ranking of the magnetic orders.", "The moments on protactinium are the spins alone, without the orbital moment, which opposes the spin and is usually as large or larger. The real moments on protactinium, and their order, may be quite different, or they may vanish.", "r²SCAN can give a metal moments that are too large, or that the real one lacks, and can choose the wrong order."], "caution": "Some of these results are doubtful; see the notes after them.", "structure": {"cell": {"a": 9.216, "b": 7.095, "c": 7.491, "beta": 113.9}, "sites": [["Pa", "4i", 0.1695, 0, 0.4017], ["Cl", "2a", 0, 0, 0], ["F", "4i", 0.1029, 0, 0.6621], ["F", "4i", 0.3462, 0, 0.3069], ["F", "8j", 0.1371, 0.3074, 0.3562]], "relaxed_in": "r²SCAN", "starting_structure": "a calculated one from the Alexandria database"}, "values": {"magnetic_order": "ferromagnetic", "kind_of_order_is_decided_in_this_method": false, "net_moment_μB_per_formula_unit": 1.0, "magnetisation_T": 0.052, "site_moments_μB": {"Pa": 0.38}, "spin_polarisation_at_fermi_level_percent": 100, "whole_band_gap_of_the_insulating_spin_eV": 3.72, "with_spin_orbit": {"sizes_of_spin_moments_μB": {"Pa": 0.32}, "net_spin_moment_μB_per_formula_unit": 0.85}, "without_it_on_the_same_k_points": {"sizes_of_spin_moments_μB": {"Pa": 0.38}, "net_spin_moment_μB_per_formula_unit": 1.0}, "list_of_orders": [{"order": "parallel spins", "energy_meV_per_magnetic_atom": 0}, {"order": "spins opposed in none of the Pa–Pa pairs at 3.90 Å and all at 5.55 Å", "energy_meV_per_magnetic_atom": 0.8}, {"order": "spins opposed in half of the Pa–Pa pairs at 3.90 Å and none at 5.55 Å", "energy_meV_per_magnetic_atom": 3.2}, {"order": "spins opposed in half of the Pa–Pa pairs at 3.90 Å and all at 5.55 Å", "energy_meV_per_magnetic_atom": 3.8}]}, "ground_state": {"method": "r²SCAN", "program": "dft", "energy_above_hull_meV_per_atom": 99}, "notes_on_the_results": {"notes": ["By their coarse meshes of k-points, the list's energies can be several meV off.", "The magnetic order is undecided, since the lowest states are too close to rank with confidence. One of them has opposed spins and no net moment, and the values are for another. The pairs that Cl bridges at over 140° are Pa–Cl–Pa at 5.55 Å (180°).", "This is the lowest state found from 14 collinear starts. The list's distances and energies, per Pa, are from rougher runs with fewer k-points, on the structure relaxed from parallel spins. With the full k-points, and relaxed only where that promised a gain, the best other state lies 0.8 meV per Pa higher. The list leaves out further states, from +5.8 up.", "The ground state's Fermi level lies about 0.2 eV above a gap of about 2.7 eV, with 1 electron between them for every 11 atoms, and about 0.2 eV below a gap of about 0.4 eV, with 1 hole between them for every 11 atoms. It is a half-metal, with its gap in the minority spin. r²SCAN puts the filled 5f levels of protactinium too high and the empty ones too low, which can close a gap, and then makes its magnetic order and spin polarisation unreliable. Such salts are usually insulators, so the real crystal may well have a gap."]}}